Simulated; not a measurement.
{"step": "CH2CH2I* → CH2ICH* + H*", "face": "W(110)", "about": "Part of a network of reactions for the thermal atomic layer deposition of W on itself. The slab was cut from the crystal at rev-vdW-DF2's lattice (a = 3.172 Å), and is 6.7 Å thick, with its lowest 50% of atoms held. In rev-vdW-DF2's tests of this slab with Cl, CO and an adatom, a finer k-mesh than the energies' moved an energy of adsorption by up to 0.04 eV (2.1%), a wider cell (where the site was the same) by 0.010 eV (0.5%), and more held layers by 0.02 eV (0.8%), where the percentages are of those energies' mean size.", "method": "Plane-wave PAW DFT in our DFT code. rev-vdW-DF2 made the structures and vibrations, from starts that learned potentials proposed, and r²SCAN+rVV10, optB88-vdW and RPBE are single points on those structures. optB88-vdW is close kin to rev-vdW-DF2, so their agreement shows little, and RPBE has no dispersion, so it binds large fragments too weakly. A star marks what is adsorbed. Each fragment is alone in its cell on a clean face, where a film that grows is crowded and rough. Energies are electronic, with no zero-point energy unless they say so. The slab is W64, with its lowest 32 atoms held, in a cell of 1.14 nm² by 25 Å, with a dipole correction. Its k-mesh is 3×3 for structures and 3×3 for energies, which are extrapolated from a Gaussian smearing of 0.2 eV. Each energy had a search for lower electronic states. rev-vdW-DF2's also tested for a magnet, and the other methods have spin only where it found one. Wavenumbers are with the slab held still, so by the reduced mass the stretch of a bond to one of its atoms is too low, by up to about half where that atom is much the lighter. Reactants and products are each at their lowest found, and apart, from runs that aren't among those timed here. Atoms count as bonded within 1.22 times the sum of their covalent radii plus 0.1 Å, and hollows of different stacking aren't told apart.", "search": "The learned potential PET-MAD began 18 scans and 40 guesses with the bonds half made, and refined the lowest. Another learned potential climbed from 32 copies of the lowest tops. DFT tried 4 of the lowest paths, and a lower one may exist. Moves between sites and conformers are taken to be faster than the step. One calculator jumped between all these structures, which is the likely cause of any warning on its trajectory's energy.", "known_errors": ["Against 15 barriers of small molecules on Ru, Rh, Ir and NiAl, derived from measurements (three are those of functionals that match molecular beams, one of them RPBE), the mean absolute error was 0.41 eV (46% of the mean size) in rev-vdW-DF2, 0.50 (55%) in r²SCAN+rVV10, 0.35 (39%) in optB88-vdW and 0.16 (18%) in RPBE. On average rev-vdW-DF2 put the 7 from the gas 0.56 eV (77%) too low, the 5 splittings on the surface 0.29 eV (31%) too low and the 3 recombinations 0.28 eV (22%) too high. In rev-vdW-DF2, 29 differences between them of over 0.2 eV (0.87 on average) were 58% off, and 86% had the right sign. So rev-vdW-DF2 missed our pass mark (0.2 eV and 25%, with differences under 50% off and 85% right in sign). RPBE met it. Trends between faces are barely tested. No measured case had a halogen, a precursor or a large ligand, or was on Mo or a silicide.", "A random 162 steps were searched again on PET-MAD alone, about three times as hard and from another seed. In rev-vdW-DF2 its top was over 0.1 eV lower (about 14% of a typical barrier) in 24, and that much higher in 11. Only 10 of the lower ones were converged saddles that lead to the products, and those were at most 0.5 eV lower.", "As a test of the program alone, VASP made r²SCAN+rVV10 single points on the same structures for 1099 steps of smaller fragments without spin. Its barriers differed from our DFT code's by a mean 0.004 eV (0.6% of their mean size), and by at most 0.03."], "outcome": "On the lowest proposed path DFT couldn't converge this step's saddle, so the barrier is only an estimate, which may be too high or too low. The top is no stationary point: DFT relaxed it with its reacting coordinates held where PET-MAD's path was highest, and with springs on any other bond within the adsorbate that was about to part. ", "reaction_energy_eV": {"rev-vdW-DF2": -0.26, "r²SCAN+rVV10": -0.26, "optB88-vdW": -0.24, "RPBE": -0.26, "range": "0.02 eV, 8% of their mean size (0.02 eV without RPBE)", "signs": "agree"}, "in_rev-vdW-DF2": {"apart": {"CH2CH2I*": "C to 2 W; H to 1 W; I to 2 W", "CH2ICH*": "C to 3 W; H to 1 W; I to 1 W", "H*": "H to 3 W"}, "at_the_top": {"bonds_to_the_slab_Å": {"C1–W(s)": [2.35], "I7–W(s)": [2.8, 2.82, 3.09]}, "own_bonds_Å": {"C1–H2": 1.11, "C1–H3": 1.09, "C1–C4": 1.4, "C4–H5": 1.09, "C4–H6": 1.09, "C4–I7": 2.52}, "bader_charge_e": -0.46, "bader_charges_e": {"C1": -0.25, "H2": 0.01, "H3": 0.02, "C4": -0.09, "H5": 0.04, "H6": 0.04, "I7": -0.23}, "work_function_eV": {"clean": 5.02, "with_it": 4.33}, "d_band_centre_of_the_bonded_atoms_when_clean_eV": 0.0, "largest_move_of_a_slab_atom_Å": 0.12, "wavenumbers_cm-1": "157i 43 66 83 123 135 213 341 416 708 831 853 942 1128 1194 1327 1442 2805 3016 3034 3105", "structure_Å": "C1 0.00 0.00 2.46; H2 0.58 -0.88 2.13; H3 -1.03 -0.24 2.72; C4 0.69 0.84 3.34; H5 1.78 0.80 3.36; H6 0.21 1.17 4.26; I7 0.69 3.16 2.35; W(s) 0.20 -0.11 0.12; W(s) 2.10 2.48 0.03; W(s) 1.13 5.13 0.00; W(s) -0.74 2.52 0.01"}}, "run_times": ["a search for a fragment's poses with the learned potential PET-MAD (71 atoms): 346 s on 16 vCPUs (AMD EPYC).", "a search for a step's saddles with the learned potential PET-MAD (71 atoms): 1,049 s on 16 vCPUs (AMD EPYC).", "rev-vdW-DF2 search for a saddle and its ends in our DFT code, with the learned potential PET-MAD choosing the steps, 2 runs (71 atoms): 1,470 to 4,462 s each on 16 vCPUs (Intel Xeon).", "rev-vdW-DF2 relaxation of a slab in our DFT code (64 atoms): 78 s on 16 vCPUs (Intel Xeon).", "rev-vdW-DF2 single point on a slab in our DFT code, with a search for lower electronic states, 3 runs (64 to 71 atoms): 122 to 347 s each on 16 vCPUs (AMD EPYC, Intel Xeon).", "r²SCAN+rVV10 single point on a slab in our DFT code, with a search for lower electronic states, 2 runs (64 to 71 atoms): 151 to 195 s each on 16 vCPUs (AMD EPYC).", "optB88-vdW single point on a slab in our DFT code, with a search for lower electronic states, 2 runs (64 to 71 atoms): 45 to 67 s each on 16 vCPUs (AMD EPYC, Intel Xeon).", "RPBE single point on a slab in our DFT code, with a search for lower electronic states, 2 runs (64 to 71 atoms): 29 to 99 s each on 16 vCPUs (AMD EPYC).", "searches for saddles and their ends with a learned potential, and not DFT (71 atoms): 26 s on one shared H100.", "rev-vdW-DF2 force constants of an adsorbate by finite differences in our DFT code, 2 runs (71 atoms): 684 to 812 s each on 16 vCPUs (AMD EPYC)."]}